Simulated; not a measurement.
{"formula": "CsAgMoBr6", "space_group": "C2", "property": "refractive index and optical absorption", "method": {"name": "r²SCAN+U+rVV10 by independent particles, moved to HSE06's gap, without excitons, local fields, phonons or spin–orbit coupling", "program": "dft", "known_error": "We have no test on magnets, and in our tests on 54 other crystals with direct gaps over 1.2 eV, it missed the refractive index measured below the gap by 3% on average."}, "notes": ["In a magnet one shift for all transitions is crude, and those within an ion's own shell, which colour many such crystals, are missing.", "The onsets share the error of HSE06's gap. In our one test on a magnet of a 4d or 5d metal HSE06's gap was about 2 eV wider than the measured one, and in 44 magnetic insulators of 3d metals it missed by 0.7 eV on average.", "The remaining notes are on the crystal's structure and ground state.", "r²SCAN+U+rVV10 can choose the wrong magnetic order, or give one to a crystal that really has none."], "caution": "The crystal's structure or ground state is in some doubt; see the notes after the results.", "structure": {"cell": {"a": 7.062, "b": 11.503, "c": 8.166, "beta": 92.35}, "sites": [["Cs", "2a", 0, 0, 0], ["Ag", "2b", 0, 0.6869, 0.5], ["Mo", "2b", 0, 0.3497, 0.5], ["Br", "4c", 0.1366, 0.5193, 0.689], ["Br", "4c", 0.157, 0.2039, 0.7052], ["Br", "4c", 0.1914, 0.8473, 0.6662]], "relaxed_in": "r²SCAN+U+rVV10 (U = 2.7 eV on Mo)", "starting_structure": "a calculated one from the Alexandria database"}, "values": {"refractive_index_at_long_wavelengths": 2.17, "electronic_permittivity": 4.72, "refractive_index_at_589_nm": 1.96, "refractive_index_at_589_nm_by_polarisation": {"along a": 1.63, "along c": 1.93, "along b": 2.28}, "birefringence_at_long_wavelengths": 0.43, "birefringence_at_589_nm": 0.646, "abbe_number": null, "onset_of_direct_absorption_at_1_per_μm_eV": 0.86, "onset_above_band_gap_eV": 0.04, "onset_of_direct_absorption_at_10_per_μm_eV": 1.32, "direct_absorption_at_589_nm_per_μm": 4.3, "efficiency_of_an_ideal_solar_cell_0.5_μm_thick_by_direct_absorption_percent": 24.8}, "ground_state": {"method": "r²SCAN+U+rVV10", "program": "dft", "energy_above_hull_meV_per_atom": 91, "magnetic_order": "antiferromagnetic"}, "notes_on_the_results": {"notes": ["Every transition is moved up by 0.33 eV, which makes the least direct gap 0.82 eV, as in HSE06. That is also its band gap.", "The transition across r²SCAN+U+rVV10's least direct gap is forbidden or nearly so: its Kane energy 2|p|²/m is under 0.01 eV. No transition at that point up to 3.0 eV higher has a mean Kane energy of 1 eV.", "The polarisations' onsets lie close together: their spread, from where one reaches 1 per μm to where all do, is 0.07 eV.", "Up to 8 eV, the mean ε₂, smoothed by 0.1 eV, has 6 peaks, of which the lowest in energy and the most prominent are 3.3 at 1.6 eV, 1.1 at 3.8 eV, 3.5 at 5.5 eV and 2.9 at 6.8 eV.", "Light of 589 nm lies above the direct gap, so the index there is the real part of a complex one, which we haven't tested and which can change fast with the wavelength. The mean index doesn't rise from 656 nm to 486, where it is 1.81 and 1.61, so it has no Abbe number.", "Sunlight (AM1.5G) offers 53.3 mA/cm² above the band gap of 0.82 eV, of which a film 500 nm thick on a mirror, with no reflection at its front, absorbs 50.4. With only the radiative loss of a perfect absorber with that gap, a film's efficiency would be 24.8%.", "The remaining notes are on the crystal's structure and ground state.", "The crystal's relaxation began in space group P312 with 9 atoms in the primitive cell, and didn't keep that symmetry.", "Against the structure on which the magnetic orders were first compared, the lowest one's relaxation strains the crystal by up to 4.0% and shifts atoms by up to 0.23 Å.", "The gap in r²SCAN+U+rVV10 may be too narrow, but a U on Mo or W can also open a gap in a crystal that is really a metal."]}, "run_times": {"this_property": ["HSE06 single point with band energies, 2 runs (18 atoms, 12 k-points, bands at 4 k-points, spin-polarised): 30 to 74 s each on 32 vCPUs.", "PBEsol+U single point, 6 runs (18 atoms, 6 k-points, spin-polarised): 15 to 23 s each on 4 vCPUs (Intel Xeon), summing to 1.9 min.", "PBEsol+U search for the lowest filling of the orbitals (18 atoms, 6 k-points, spin-polarised, light settings): 19 s on 4 vCPUs (Intel Xeon).", "r²SCAN+U+rVV10 single point with independent-particle optics (18 atoms, 192 k-points, 206 bands, k·p interpolation between the k-points, spin-polarised): 2.8 min on 16 vCPUs (AMD EPYC).", "r²SCAN+U+rVV10 single point with independent-particle optics (18 atoms, 192 k-points, 1 k-point for the optics, 35 empty bands, spin-polarised): 68 s on 16 vCPUs (AMD EPYC).", "Together these used 2.1 vCPU-hours."]}}